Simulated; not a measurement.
{"formula": "Cs2NaYCl6", "space_group": "Fm-3m", "property": "surface energy and band edges", "of": {"face": "(1 0 0)", "termination": "half a plane of Cs2Cl2, with NaYCl4 at 2.64 Å beneath it as cut"}, "method": {"name": "r²SCAN+rVV10 on a slab, with HSE06 for the band edges that are marked so", "program": "dft", "known_error": "In our tests on ten faces, ionisation energies were on average 0.4 eV off in HSE06 and 0.8 in r²SCAN, and up to 1.1 and 1.7 too low (MgO), and seven faces' affinities 0.3 and 0.4 eV off on average, and up to 0.9 and 1.2; the surface energy is untested."}, "notes": ["The cut leaves half of one plane on each side, and a face that ends in a whole plane can have very different values.", "The cut breaks 21.2 Cs–Cl (3.76 Å) and 3.5 Na–Cl (2.70 Å) bonds per nm², for the two new faces together.", "The slab is bare and stoichiometric. A learned potential (PET-OMat) chose its cut and starting positions, from which r²SCAN+rVV10 relaxed it, with its middle held. A reconstruction may have been missed.", "The remaining notes are on the crystal's structure and ground state.", "The gap of a halide in r²SCAN+rVV10 is typically 25 to 35% too narrow, by our tests."], "structure": {"cell": {"a": 10.64}, "sites": [["Cs", "8c", 0.25, 0.25, 0.25], ["Na", "4a", 0, 0, 0], ["Y", "4b", 0.5, 0.5, 0.5], ["Cl", "24e", 0.254, 0, 0]], "relaxed_in": "r²SCAN+rVV10", "starting_structure": "a measured one from the Crystallography Open Database", "slab": {"atoms": 40, "thickness_A": 21.3, "surface_cell": {"a": 7.52, "b": 7.52, "gamma": 90.0}}}, "values": {"surface_energy_J_per_m2": 0.33, "ionisation_energy_eV": 6.47, "electron_affinity_eV": 0.87, "ionisation_energy_hse06_eV": 7.06, "electron_affinity_hse06_eV": 0.54, "gap_at_face_eV": 5.59, "tensile_surface_stress_averaged_over_directions_N_per_m": 0.1, "outer_atoms_move_out_from_slab_middle_A": {"Cl": 0.09, "Cs": -0.35}}, "ground_state": {"method": "r²SCAN+rVV10", "program": "dft", "energy_above_hull_meV_per_atom": 0, "magnetic_order": "none"}, "run_times": {"this_property": ["The learned potential PET-OMat, first guess at the structure, which DFT may not use (10 atoms): 8 s on 4 vCPUs (AMD EPYC).", "The learned potential PET-OMat, screening and relaxations of candidate slabs, 3 runs (at most 128 atoms): from 43 s (1 face) to 4.3 min (8 faces) on 16 vCPUs (AMD EPYC), summing to 7.5 min.", "r²SCAN+rVV10 relaxation in a fixed cell, 2 runs (30 atoms, cell with vacuum): 47 s (9 k-points, 6 steps) and 84 s (6 k-points, 5 steps) on 4 vCPUs (Intel Xeon 6975P-C).", "r²SCAN+rVV10 relaxation in a fixed cell, 4 runs (cell with vacuum): from 33 s (40 atoms, 9 k-points, 2 steps) to 84 s (80 atoms, 6 k-points, 4 steps) on 16 vCPUs (Intel Xeon), summing to 4.2 min.", "r²SCAN+rVV10 single point, 8 runs: from 5 s (10 atoms, 45 k-points) to 1.8 min (60 atoms, 6 k-points, cell with vacuum) on 4 vCPUs, summing to 5.6 min.", "r²SCAN+rVV10 single point, 4 runs (cell with vacuum): from 21 s (60 atoms, 2 k-points) to 50 s (80 atoms, 6 k-points) on 16 vCPUs (Intel Xeon), summing to 2.1 min.", "r²SCAN+rVV10 single point with band energies, 3 runs (cell with vacuum): from 48 s (40 atoms, 9 k-points, bands at 16 k-points) to 1.8 min (80 atoms, 6 k-points, bands at 14 k-points) on 16 vCPUs (Intel Xeon), summing to 3.5 min.", "r²SCAN+rVV10 single point with band energies, 2 runs (10 atoms, bands at 1 k-point): 6 s (16 k-points) and 6 s (3×3×3 k-mesh) on 4 vCPUs (Intel Xeon).", "HSE06 single point, 4 runs: from 4 s (10 atoms, 16 k-points) to 1.9 min (60 atoms, 2 k-points, cell with vacuum) on 16 vCPUs (Intel Xeon), summing to 4.5 min.", "Together these used 6.3 vCPU-hours.", "These runs were for 3 cuts of its faces together."]}}